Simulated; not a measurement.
{"formula": "MnTe2O5", "space_group": "Pbcn", "property": "dielectric response", "method": {"name": "r²SCAN+U (U = 1.7 eV on Mn) finite displacements for the vibrations and the Born charges, by forces and Berry phases, and HSE06 perturbation theory for the electronic permittivity, at 0 K, in its magnetic order", "program": "dft", "known_error": "In our tests of this method on magnetic insulators in which HSE06 gave a value, most of them with a U, the electronic permittivity was typically 5% from the measured one (12 crystals, whose mean errors reached 10%), and the static one typically 7% (15, many measured at room temperature, whose mean errors reached 21%)."}, "notes": ["The indices and the reflectance, at normal incidence, hold well below the gap and above the vibrations, and the polarisability is by Clausius and Mossotti's relation. A single permittivity is a mean over directions, and the single index and the reflectance follow from the mean electronic permittivity. The principal indices are listed lowest first, and the birefringence is their spread.", "Tensors have x along a and y in the plane of a and b, and a Born tensor is that of the atom at its site's listed position, with a row for each direction of the field. An element's sites are numbered in the structure's order.", "The listed frequencies are harmonic, at Γ and transverse, with each degenerate set given once. Stability away from Γ wasn't calculated.", "The values leave out spin–orbit coupling.", "The remaining notes are on the crystal's structure and ground state.", "A real form can lie above another if it is made at high pressure or temperature. DFT can also misrank two forms, as r²SCAN puts rutile above anatase, and hcp Co above bcc.", "In our tests on oxides of divalent Mn or Ni, the gap in r²SCAN with a U was mostly too narrow, by up to 1.8 eV.", "r²SCAN+U can choose the wrong magnetic order, or give one to a crystal that really has none."], "caution": "Some of these results are doubtful; see the notes after them.", "structure": {"cell": {"a": 7.362, "b": 10.95, "c": 6.164}, "sites": [["Mn", "4c", 0, 0.0572, 0.25], ["Te", "8d", 0.1316, 0.3445, 0.0163], ["O", "4c", 0, 0.4347, 0.25], ["O", "8d", 0.1554, 0.0656, 0.5488], ["O", "8d", 0.1935, 0.2101, 0.1876]], "relaxed_in": "r²SCAN+U (U = 1.7 eV on Mn)", "starting_structure": "a measured one from the Crystallography Open Database"}, "values": {"static_permittivity": 14.8, "electronic_permittivity": 4.11, "ionic_permittivity": 10.7, "refractive_index": 2.03, "principal_refractive_indices": [2.0, 2.019, 2.064], "birefringence": 0.064, "reflectance_below_the_gap": 0.115, "electronic_polarisability_Å3_per_formula_unit": 15.1, "static_permittivity_tensor": [[22.7, 0, 0], [0, 8.56, 0], [0, 0, 13.1]], "electronic_permittivity_tensor": [[4.08, 0, 0], [0, 4.0, 0], [0, 0, 4.26]], "born_charges_e": [{"site": "Mn", "mean": 2.62, "tensor": [[2.68, 0, 0.1], [0, 2.84, 0], [0.25, 0, 2.34]]}, {"site": "Te", "mean": 3.81, "tensor": [[3.68, -0.78, -1.56], [-0.43, 3.52, 0.41], [-1.39, 0.03, 4.22]]}, {"site": "O1", "mean": -2.46, "tensor": [[-2.14, 0, 2.32], [0, -1.97, 0], [1.02, 0, -3.28]]}, {"site": "O2", "mean": -1.81, "tensor": [[-2.29, -0.68, -0.02], [-1.05, -1.76, 0.33], [-0.58, 0, -1.4]]}, {"site": "O3", "mean": -2.07, "tensor": [[-1.66, 0.3, -0.45], [0.53, -2.2, 1.27], [-0.67, 0.98, -2.36]]}], "infrared_active_frequencies_cm-1": [45, 54, 69, 81, 112, 114, 127, 136, 151, 161, 167, 173, 186, 222, 229, 233, 249, 267, 288, 311, 331, 368, 369, 386, 406, 437, 504, 562, 663, 670, 679, 722, 749, 759], "permittivity_that_each_adds": [0.01, 2.54, 1.92, 0.02, 0.04, 0.1, 0.05, 1.18, 0.0, 0.0, 0.01, 0.22, 0.19, 0.66, 0.12, 0.17, 0.08, 0.02, 0.03, 0.82, 0.02, 0.08, 0.86, 0.05, 0.01, 0.28, 0.32, 0.25, 0.1, 0.33, 0.11, 0.03, 0.05, 0.01], "other_optical_frequencies_cm-1": [30, 60, 65, 78, 97, 98, 101, 106, 107, 111, 114, 116, 122, 130, 139, 145, 150, 154, 167, 175, 178, 181, 186, 192, 193, 204, 223, 225, 250, 252, 253, 260, 274, 280, 307, 315, 319, 322, 359, 378, 382, 390, 393, 404, 437, 443, 469, 510, 567, 670, 672, 677, 691, 737, 750, 765, 773, 777, 785], "highest_polar_longitudinal_frequency_cm-1": 782}, "ground_state": {"method": "r²SCAN+U", "program": "dft", "energy_above_hull_meV_per_atom": 13, "magnetic_order": "antiferromagnetic"}, "notes_on_the_results": {"notes": ["Perturbation theory here doesn't take r²SCAN with spin, so the electronic permittivity is HSE06's, on the same structure. The field's k-mesh was a little too coarse. So HSE06's response is corrected by half of the change that PBEsol+U shows from that mesh to a converged one, since HSE06's electronic permittivity changed by about that share in our tests. Uncorrected, the mean electronic permittivity is 4.09.", "Of the 10.7 that the ions add to the mean permittivity, 2.54 comes from the vibration at 54 cm⁻¹ (kinetic energy 85% Te and 13% O), 1.92 from that at 69 cm⁻¹ (59% Te, 22% Mn and 19% O) and 1.18 from that at 136 cm⁻¹ (62% O and 33% Te). The polar vibrations' mean frequency, weighted by what each adds and taken over inverse squares, is 87 cm⁻¹.", "The lowest optical vibration's kinetic energy is 75% Te and 20% O, and the highest one's 92% O.", "The structure's symmetry forbids piezoelectricity.", "For comparison, the crystal was relaxed again and calculated wholly in PBEsol, with a U of 3.9 eV on Mn. Its volume there is 1.2% smaller. That gives a mean electronic permittivity of 4.97 and a static one of 16.8, with the lowest vibration at 26 cm⁻¹. That relaxation, and any run in PBEsol with phonons or Berry phases, count in this record's times, but not in its values.", "The remaining notes are on the crystal's structure and ground state.", "Another structure of this formula, a measured one (COD 9009835) in space group P4_2/nbc, lies 10 meV per atom below the crystal."]}, "run_times": {"this_property": ["r²SCAN+U finite-difference Γ-point phonons with their ground state (32 atoms, 36 k-points, spin-polarised): 25 min on 16 vCPUs (AMD EPYC).", "r²SCAN+U single point with Berry-phase polarisation, 15 runs (32 atoms, 60 k-points, spin-polarised): 1.7 to 7.5 min each on 16 vCPUs, summing to 57 min.", "r²SCAN+U single point with Berry-phase polarisation, 10 runs (32 atoms, 60 k-points, spin-polarised): 27 to 28 s each on one H100 GPU, summing to 4.7 min.", "HSE06 single point (32 atoms, 12 k-points, spin-polarised): 2.2 min on 16 vCPUs (AMD EPYC).", "HSE06 DFPT permittivity and Born charges with their ground state (32 atoms, 12 k-points, spin-polarised): 29 min on 32 vCPUs (AMD EPYC).", "PBEsol+U single point, 3 runs (32 atoms, spin-polarised): from 21 s (24 k-points) to 2.6 min (90 k-points) on 4 vCPUs, summing to 4.6 min.", "PBEsol+U single point with band energies, 2 runs (32 atoms, 90 k-points, spin-polarised): 36 s (bands at 10 k-points) and 43 s (bands at 77 k-points) on 16 vCPUs.", "PBEsol+U single point with band energies, 4 runs (32 atoms, 90 k-points, spin-polarised): from 70 s (bands at 10 k-points) to 3.5 min (bands at 76 k-points) on 4 vCPUs (Intel Xeon), summing to 8.2 min.", "PBEsol+U DFPT permittivity and Born charges with their ground state (32 atoms, 12 k-points, spin-polarised): 11 min on 4 vCPUs (AMD EPYC 9R45).", "PBEsol+U DFPT permittivity and Born charges with their ground state (32 atoms, 36 k-points, 144-point k-mesh for the field's response in a reduced basis, spin-polarised): 21 min on 16 vCPUs (Intel Xeon).", "PBEsol+U relaxation (32 atoms, 24 k-points, spin-polarised, 7 steps): 57 s on 4 vCPUs (Intel Xeon 6975P-C).", "PBEsol+U DFPT Γ-point phonons, permittivity and Born charges with their ground state (32 atoms, 36 k-points, 192-point k-mesh for the field's response in a reduced basis, spin-polarised): 28 min on 32 vCPUs (AMD EPYC).", "Together these used 60 vCPU-hours and 4.7 min of an H100."]}}